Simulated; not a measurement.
{"formula": "Zr2SeS3", "space_group": "C2/m", "property": "infrared spectrum", "method": {"name": "r²SCAN+rVV10, from the harmonic vibrations at Γ and the Born charges, with the response to a field in r²SCAN", "program": "dft", "known_error": "In our tests of r²SCAN on 200 measured infrared and Raman lines of 41 crystals, half of the frequencies were within 1.6% and nine in ten within 7%, soft ones worst, but no intensity was compared with a measurement."}, "notes": ["By symmetry, the optical modes are 12Ag + 6Bg, seen in Raman spectra alone; and 5Au + 10Bu, seen in infrared spectra alone.", "Only a few kinds of bond are examined in naming a mode's motion, so it may also stretch others.", "The lines are at their harmonic, transverse frequencies. Stability away from Γ wasn't calculated. Intensities are areas, averaged over directions and for a mole of the formula as it's written. A relative one has the largest as 100, and is null where symmetry forbids the line. Brackets give the direction of the field that is absorbed. Only the main shares of the kinetic energy are given."], "caution": "The crystal's structure or ground state is in some doubt; see the notes after the results.", "values": {"infrared_active_lines": 15, "strongest_line_cm-1": 138, "its_intensity_km_per_mol": 1407, "total_intensity_km_per_mol": 4704, "highest_polar_longitudinal_frequency_cm-1": 338, "lines": [{"frequency_cm-1": 49, "symmetry": "Bu (⊥ b)", "relative_intensity": 0, "raman_active": false, "kinetic_energy": "Zr 56%, S 28%, Se 16%"}, {"frequency_cm-1": 53, "symmetry": "Ag", "relative_intensity": null, "raman_active": true, "kinetic_energy": "Zr 54%, Se 23%, S 22%"}, {"frequency_cm-1": 64, "symmetry": "Ag", "relative_intensity": null, "raman_active": true, "kinetic_energy": "Zr 77%"}, {"frequency_cm-1": 77, "symmetry": "Au (∥ b)", "relative_intensity": 0, "raman_active": false, "kinetic_energy": "Zr 78%, S 16%"}, {"frequency_cm-1": 78, "symmetry": "Bg", "relative_intensity": null, "raman_active": true, "kinetic_energy": "Zr 65%, Se 24%"}, {"frequency_cm-1": 103, "symmetry": "Bg", "relative_intensity": null, "raman_active": true, "kinetic_energy": "Zr 93%"}, {"frequency_cm-1": 124, "symmetry": "Au (∥ b)", "relative_intensity": 66, "raman_active": false, "kinetic_energy": "Se 61%, Zr 39%", "motion": "stretches Zr–Se"}, {"frequency_cm-1": 125, "symmetry": "Ag", "relative_intensity": null, "raman_active": true, "kinetic_energy": "Zr 42%, Se 42%, S 15%"}, {"frequency_cm-1": 126, "symmetry": "Bg", "relative_intensity": null, "raman_active": true, "kinetic_energy": "Se 69%, Zr 30%", "motion": "stretches Zr–Se"}, {"frequency_cm-1": 129, "symmetry": "Bu (⊥ b)", "relative_intensity": 12, "raman_active": false, "kinetic_energy": "Zr 57%, S 28%"}, {"frequency_cm-1": 138, "symmetry": "Bu (⊥ b)", "relative_intensity": 100, "raman_active": false, "kinetic_energy": "Zr 48%, Se 35%, S 18%", "motion": "stretches Zr–Se and Zr–S"}, {"frequency_cm-1": 168, "symmetry": "Ag", "relative_intensity": null, "raman_active": true, "kinetic_energy": "Zr 44%, Se 30%, S 26%"}, {"frequency_cm-1": 174, "symmetry": "Au (∥ b)", "relative_intensity": 68, "raman_active": false, "kinetic_energy": "S 71%, Zr 23%", "motion": "stretches Zr–S"}, {"frequency_cm-1": 189, "symmetry": "Ag", "relative_intensity": null, "raman_active": true, "kinetic_energy": "Se 46%, Zr 32%, S 22%", "motion": "stretches Zr–Se"}, {"frequency_cm-1": 193, "symmetry": "Bg", "relative_intensity": null, "raman_active": true, "kinetic_energy": "S 90%", "motion": "stretches Zr–S"}, {"frequency_cm-1": 207, "symmetry": "Bu (⊥ b)", "relative_intensity": 29, "raman_active": false, "kinetic_energy": "Se 43%, S 40%, Zr 16%"}, {"frequency_cm-1": 218, "symmetry": "Bu (⊥ b)", "relative_intensity": 16, "raman_active": false, "kinetic_energy": "Se 41%, S 35%, Zr 24%", "motion": "stretches Zr–Se"}, {"frequency_cm-1": 223, "symmetry": "Au (∥ b)", "relative_intensity": 26, "raman_active": false, "kinetic_energy": "S 85%", "motion": "stretches Zr–S"}, {"frequency_cm-1": 231, "symmetry": "Ag", "relative_intensity": null, "raman_active": true, "kinetic_energy": "Se 38%, S 31%, Zr 30%", "motion": "stretches Zr–Se"}, {"frequency_cm-1": 240, "symmetry": "Au (∥ b)", "relative_intensity": 0, "raman_active": false, "kinetic_energy": "S 100%", "motion": "stretches Zr–S"}, {"frequency_cm-1": 243, "symmetry": "Bg", "relative_intensity": null, "raman_active": true, "kinetic_energy": "S 96%", "motion": "stretches Zr–S"}, {"frequency_cm-1": 248, "symmetry": "Bg", "relative_intensity": null, "raman_active": true, "kinetic_energy": "S 99%", "motion": "stretches Zr–S"}, {"frequency_cm-1": 254, "symmetry": "Ag", "relative_intensity": null, "raman_active": true, "kinetic_energy": "S 76%, Zr 21%", "motion": "stretches Zr–S"}, {"frequency_cm-1": 258, "symmetry": "Ag", "relative_intensity": null, "raman_active": true, "kinetic_energy": "S 88%", "motion": "stretches Zr–S"}, {"frequency_cm-1": 282, "symmetry": "Bu (⊥ b)", "relative_intensity": 0, "raman_active": false, "kinetic_energy": "S 95%", "motion": "stretches Zr–S"}, {"frequency_cm-1": 294, "symmetry": "Bu (⊥ b)", "relative_intensity": 2, "raman_active": false, "kinetic_energy": "S 77%, Zr 23%", "motion": "stretches Zr–S"}, {"frequency_cm-1": 295, "symmetry": "Ag", "relative_intensity": null, "raman_active": true, "kinetic_energy": "S 82%", "motion": "stretches Zr–S"}, {"frequency_cm-1": 305, "symmetry": "Ag", "relative_intensity": null, "raman_active": true, "kinetic_energy": "S 84%, Zr 16%", "motion": "stretches Zr–S"}, {"frequency_cm-1": 308, "symmetry": "Bu (⊥ b)", "relative_intensity": 3, "raman_active": false, "kinetic_energy": "S 92%", "motion": "stretches Zr–S"}, {"frequency_cm-1": 317, "symmetry": "Ag", "relative_intensity": null, "raman_active": true, "kinetic_energy": "S 79%, Zr 21%", "motion": "stretches Zr–S"}, {"frequency_cm-1": 319, "symmetry": "Bu (⊥ b)", "relative_intensity": 11, "raman_active": false, "kinetic_energy": "S 64%, Zr 35%", "motion": "stretches Zr–S"}, {"frequency_cm-1": 320, "symmetry": "Ag", "relative_intensity": null, "raman_active": true, "kinetic_energy": "S 65%, Zr 35%", "motion": "stretches Zr–S"}, {"frequency_cm-1": 329, "symmetry": "Bu (⊥ b)", "relative_intensity": 0, "raman_active": false, "kinetic_energy": "S 70%, Zr 30%", "motion": "stretches Zr–S"}]}, "structure": {"cell": {"a": 16.075, "b": 3.707, "c": 12.832, "beta": 130.54}, "sites": [["Zr", "4i", 0.2457, 0, 0.1206], ["Zr", "4i", 0.2528, 0, 0.626], ["Se", "4i", 0.1209, 0, 0.6865], ["S", "4i", 0.1314, 0, 0.1949], ["S", "4i", 0.3677, 0, 0.0549], ["S", "4i", 0.3662, 0, 0.5518]], "relaxed_in": "r²SCAN+rVV10", "starting_structure": "a calculated one from the Alexandria database"}, "ground_state": {"method": "r²SCAN+rVV10", "program": "dft", "energy_above_hull_meV_per_atom": 10, "magnetic_order": "none"}, "notes_on_the_results": {"notes": ["The Born charges, as means over directions and each element's atoms, are 5.22 for Zr, −2.46 for Se and −2.66 for S. A line's dipole needn't follow from the mean Born charges, since their principal values run from 1.83 to 7.11 for Zr, from −3.32 to −0.85 for Se and from −3.70 to −0.96 for S.", "The remaining notes are on the crystal's structure and ground state.", "At its size, the gap in r²SCAN+rVV10 is typically 20 to 40% too narrow, by our tests, and can be under half the real one."]}, "run_times": {"this_property": ["r²SCAN+rVV10 finite-difference Γ-point phonons with their ground state (12 atoms, 80 k-points): 1.7 min on 16 vCPUs (AMD EPYC).", "r²SCAN DFPT permittivity and Born charges with their ground state (12 atoms, 80 k-points, 320-point k-mesh for the density and further k-points of its own for the field's response): 96 s on 16 vCPUs (AMD EPYC).", "Together these used 53 vCPU-minutes."]}}